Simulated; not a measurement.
{"material": "amorphous SiO₂/largely crystalline HfO₂ with an oxide layer of 50% Mg and 50% Ti", "family": "dipole layers between amorphous silica and largely crystalline hafnia", "design": {"dopant": "Mg", "codopant": "Ti", "share": 50}, "added_cations_1e14_per_cm2": {"Mg": 3.63, "Ti": 3.63}, "method": "Learned potentials made this structure. NEP89 quenched the two films, and PET-MAD relaxed them, and then, with every mass set to 25 u, melted the middle of the stack at 5000 K, held it at 3200 K for 4.5 ps, cooled it to 1400 K in 9 ps and then to 100 K, and relaxed it. r²SCAN at 500 eV (PAW, Γ point, dipole correction) then relaxed it for up to 12 steps, towards 0.12 eV/Å. Atoms tagged 0 stayed where the potentials put them, and those tagged 2 moved as one body. The undoped stacks' and crystalline oxides' values were calculated beforehand in the DFT code, with the same PAW files. A threshold shift is the vacuum step of a blank, which is the same stack with a layer of HfO₂, less this stack's.", "check_against_measurements": "This method missed its check: for six elements, differences between mean shifts were 0.32 V off, where 0.25 was allowed and predicting no change gives 0.44. That supports a large change's direction, and not its size. The other quantities are unchecked. Measured with Ti alone, in other stacks: about +0.25 V for 1 nm of its oxide (Maeng et al., Applied Physics Letters 96, 082905, 2010).", "limits": "There is no silicon channel, gate metal or fixed charge, and the layer was put at the interface by hand. The potentials have no explicit long-range electrostatics. PET-MAD's energies favour large dipoles more than r²SCAN's do, so it probably exaggerates differences between layers. The slab's free faces can set its gap. The melt's height is fixed by an assumed volume for each oxide, which the added thickness mostly repeats.", "note": "This is one small glass. Its step scatters from glass to glass by 0.6 to 1.2 V, depending on the layer, so only the mean of many is a prediction. A state's shares are as the DFT code divides it among the atoms, and another division would give other shares.", "zero_of_the_shifts": "The blank only adds HfO₂ to HfO₂, which should shift nothing, yet its vacuum step lies 0.26 ± 0.05 V from that of the stack with no layer, for an unknown cause. So the zero of these shifts is unsure by about that much, and those from the blank were mostly more negative than the measured ones. This layer's mean shift is negative from the blank and positive from the stack with no layer, so the calculation doesn't show which way it moves a threshold.", "threshold_shift_of_all_cells_V": {"mean": -0.203, "standard_error": 0.084, "cells": 128, "mean_from_the_stack_with_no_layer": 0.062}, "r2SCAN": {"vacuum_step_hafnia_less_silica_eV": -2.144, "slab_gap_eV": 3.361, "highest_filled_state_shares": {"O": 0.96, "Si": 0.03, "Hf": 0.0, "Mg": 0.01, "Ti": 0.0}, "lowest_empty_state_shares": {"O": 0.19, "Si": 0.01, "Hf": 0.03, "Mg": 0.0, "Ti": 0.77}, "threshold_shift_V": 0.519, "largest_force_left_eV_per_angstrom": 0.952, "dopants": {"Mg": {"effective_coordination_number": 3.93, "oxygen_bond_angstrom": 2.025, "share_of_its_oxygens_on_Si": 0.61, "share_of_its_oxygens_on_Hf": 0.44}, "Ti": {"effective_coordination_number": 4.09, "oxygen_bond_angstrom": 1.867, "share_of_its_oxygens_on_Si": 0.33, "share_of_its_oxygens_on_Hf": 0.47}}, "Si_O_Si_bridges": 42, "oxygens_on_one_Si": 12, "O_O_bonds": 0}, "structure_from_the_learned_potentials": {"cell_angstrom": [10.5, 10.5, 29.0], "elements": "O Si O O O O O O O O O O O Si Si Si O O Si Si O O O O Si Si O Si Si O Si O Si O O O O Si O Si Si O O O Si O O O O O Si O O O O O O O Si O Si O Si O O Si Si Si Si O O O O Hf O O O Hf O O O Hf O O Hf O O Hf Hf O O Hf O O O O Hf O O O O Hf Hf O Hf O Hf Hf O Hf O O O Hf O O Hf O O Hf O O O Hf Hf O Hf O O O O Hf Hf O O Hf O O O O O Hf O O O O O Mg Ti Mg Mg O Ti Ti O O Mg O O Ti O O O O", "tags": "10011000111011110011001000001110011011000111110101101001111000011100110012112122211122112221111112212122222121121222112122112111221221122111222111111111111111111111", "positions_angstrom": [[8.506, 0.431, 11.625], [8.002, 7.991, 6.285], [7.133, 3.147, 7.656], [7.824, 6.522, 9.694], [2.025, 6.405, 10.898], [8.863, 3.274, 5.748], [6.727, 7.056, 5.899], [1.797, 2.548, 8.735], [0.044, 1.335, 13.213], [0.363, 4.957, 12.528], [3.972, 5.828, 13.131], [3.029, 1.208, 6.821], [2.25, 3.985, 13.792], [6.998, 0.815, 11.158], [1.076, 5.164, 13.962], [0.536, 5.618, 11.078], [7.755, 9.486, 5.624], [6.931, 1.698, 5.4], [3.584, 4.348, 12.792], [3.219, 10.195, 14.087], [6.109, 5.636, 8.031], [7.339, 0.576, 7.76], [0.265, 4.344, 10.05], [2.779, 5.827, 8.637], [5.842, 5.8, 6.444], [6.678, 1.872, 8.527], [9.803, 2.257, 8.204], [6.895, 0.259, 6.201], [4.817, 9.254, 9.822], [0.8, 9.783, 16.188], [9.409, 8.435, 11.671], [10.271, 7.116, 8.416], [10.006, 3.238, 6.886], [0.11, 4.453, 15.056], [4.622, 3.194, 13.229], [5.298, 10.439, 6.203], [4.953, 5.878, 10.285], [5.112, 1.682, 13.413], [10.113, 4.796, 7.332], [2.876, 5.554, 7.037], [8.895, 7.682, 9.075], [7.145, 2.005, 10.048], [5.536, 1.289, 14.948], [5.948, 10.26, 10.519], [10.108, 0.714, 11.839], [7.295, 4.611, 16.255], [8.03, 8.326, 7.87], [3.219, 4.239, 11.163], [1.516, 6.285, 6.452], [9.03, 8.856, 10.121], [1.582, 0.717, 16.403], [4.183, 9.732, 8.369], [6.388, 1.449, 12.498], [0.881, 2.665, 6.236], [4.234, 6.1, 6.314], [0.175, 9.615, 11.701], [4.387, 9.282, 14.827], [3.65, 8.872, 10.823], [3.348, 5.587, 10.192], [3.01, 3.944, 6.844], [10.464, 6.344, 6.993], [6.355, 4.455, 5.629], [4.367, 0.51, 7.407], [10.189, 7.009, 11.277], [0.139, 1.67, 10.624], [6.199, 6.519, 9.38], [2.219, 2.569, 7.155], [7.271, 3.165, 6.044], [0.338, 2.746, 9.459], [5.743, 8.038, 9.299], [9.401, 7.14, 5.986], [5.075, 1.674, 8.309], [9.176, 9.296, 18.034], [9.172, 9.968, 23.173], [7.358, 9.878, 19.702], [0.526, 9.857, 19.568], [5.672, 8.504, 21.779], [9.162, 5.57, 19.591], [2.172, 0.727, 21.593], [2.173, 3.252, 21.781], [7.422, 0.761, 23.548], [7.415, 8.415, 18.316], [0.374, 4.464, 19.878], [8.677, 6.212, 14.173], [7.421, 7.385, 22.069], [3.92, 6.012, 23.54], [4.265, 6.944, 16.384], [3.932, 3.087, 18.276], [2.172, 9.969, 23.174], [3.923, 8.82, 23.6], [9.17, 0.721, 21.59], [5.743, 0.598, 19.456], [7.386, 1.843, 20.003], [5.151, 4.625, 17.685], [7.29, 9.368, 14.975], [7.378, 4.573, 19.41], [9.083, 5.572, 15.988], [3.922, 0.762, 23.544], [2.172, 8.502, 21.782], [7.894, 8.162, 12.286], [5.673, 5.978, 21.588], [2.1, 5.496, 19.507], [3.922, 2.137, 22.073], [9.172, 3.247, 21.784], [5.672, 4.721, 23.169], [7.419, 3.571, 23.599], [3.92, 7.388, 22.071], [0.29, 3.017, 18.201], [7.421, 8.819, 23.596], [3.858, 7.934, 18.117], [3.876, 1.788, 19.91], [0.423, 3.568, 23.599], [3.889, 4.393, 19.847], [5.673, 9.97, 23.173], [9.174, 8.498, 21.781], [0.419, 6.01, 23.549], [9.159, 0.49, 19.453], [5.805, 7.045, 18.245], [9.175, 5.971, 21.588], [2.39, 0.206, 19.527], [2.166, 5.976, 21.59], [3.922, 3.571, 23.599], [0.183, 7.076, 19.71], [0.562, 8.37, 18.076], [0.421, 7.382, 22.074], [7.785, 7.042, 16.773], [5.604, 5.518, 19.551], [2.109, 6.839, 18.044], [0.422, 8.818, 23.6], [7.421, 6.012, 23.54], [0.466, 1.838, 19.849], [2.172, 4.72, 23.172], [7.421, 2.134, 22.074], [7.716, 7.14, 19.892], [3.874, 6.947, 19.915], [0.422, 2.133, 22.073], [5.672, 3.254, 21.778], [2.385, 9.29, 17.964], [4.183, 9.709, 19.575], [9.605, 4.657, 17.767], [5.674, 0.728, 21.592], [9.172, 4.719, 23.173], [0.42, 0.759, 23.544], [0.601, 2.003, 16.292], [9.035, 1.919, 18.047], [5.884, 9.651, 17.472], [9.822, 8.46, 13.745], [0.727, 2.573, 14.419], [5.888, 10.123, 15.643], [7.334, 3.086, 18.038], [4.135, 7.173, 14.45], [2.6, 0.789, 15.138], [7.716, 7.689, 14.027], [0.63, 8.273, 14.85], [2.424, 1.282, 17.753], [2.122, 3.991, 17.99], [1.987, 8.503, 11.601], [5.627, 1.957, 17.951], [3.91, 0.642, 12.978], [6.088, 6.078, 16.446], [1.551, 6.659, 14.309], [6.149, 6.843, 14.686], [2.152, 9.077, 13.618], [10.404, 7.313, 16.333]]}, "structure_after_r2SCAN": {"cell_angstrom": [10.5, 10.5, 29.0], "elements": "O Si O O O O O O O O O O O Si Si Si O O Si Si O O O O Si Si O Si Si O Si O Si O O O O Si O Si Si O O O Si O O O O O Si O O O O O O O Si O Si O Si O O Si Si Si Si O O O O Hf O O O Hf O O O Hf O O Hf O O Hf Hf O O Hf O O O O Hf O O O O Hf Hf O Hf O Hf Hf O Hf O O O Hf O O Hf O O Hf O O O Hf Hf O Hf O O O O Hf Hf O O Hf O O O O O Hf O O O O O Mg Ti Mg Mg O Ti Ti O O Mg O O Ti O O O O", "tags": "10011000111011110011001000001110011011000111110101101001111000011100110012112122211122112221111112212122222121121222112122112111221221122111222111111111111111111111", "positions_angstrom": [[8.608, 0.378, 11.57], [8.002, 7.991, 6.285], [7.133, 3.147, 7.656], [7.823, 6.564, 9.741], [2.071, 6.293, 10.937], [8.863, 3.274, 5.748], [6.727, 7.056, 5.899], [1.797, 2.548, 8.735], [0.179, 1.229, 13.214], [0.391, 4.782, 12.457], [4.186, 5.64, 13.174], [3.029, 1.208, 6.821], [2.379, 3.802, 13.684], [7.084, 0.761, 11.144], [1.149, 4.894, 13.873], [0.564, 5.514, 11.05], [7.755, 9.486, 5.624], [6.931, 1.698, 5.4], [3.747, 4.187, 12.758], [3.441, 9.944, 14.172], [6.109, 5.636, 8.031], [7.339, 0.576, 7.76], [0.266, 4.285, 10.002], [2.779, 5.827, 8.637], [5.842, 5.8, 6.444], [6.678, 1.872, 8.527], [9.803, 2.257, 8.204], [6.895, 0.259, 6.201], [4.857, 9.245, 9.8], [1.227, 9.355, 16.35], [9.547, 8.388, 11.548], [10.271, 7.116, 8.416], [10.006, 3.238, 6.886], [0.27, 4.071, 14.978], [4.702, 2.97, 13.24], [5.298, 10.439, 6.203], [4.969, 5.902, 10.281], [5.263, 1.48, 13.497], [10.113, 4.796, 7.332], [2.876, 5.554, 7.037], [8.895, 7.682, 9.075], [7.168, 1.973, 10.053], [5.629, 1.106, 15.043], [6.021, 10.214, 10.503], [10.19, 0.648, 11.848], [7.458, 4.432, 15.807], [8.03, 8.326, 7.87], [3.363, 4.151, 11.129], [1.516, 6.285, 6.452], [9.115, 8.876, 10.077], [1.869, 0.328, 16.443], [4.183, 9.732, 8.369], [6.528, 1.325, 12.535], [0.881, 2.665, 6.236], [4.234, 6.1, 6.314], [0.26, 9.493, 11.825], [4.5, 9.152, 15.113], [3.72, 8.822, 10.815], [3.39, 5.525, 10.178], [3.01, 3.944, 6.844], [10.464, 6.344, 6.993], [6.355, 4.455, 5.629], [4.367, 0.51, 7.407], [10.217, 6.913, 11.242], [0.223, 1.57, 10.607], [6.204, 6.526, 9.37], [2.219, 2.569, 7.155], [7.271, 3.165, 6.044], [0.347, 2.681, 9.457], [5.761, 8.039, 9.223], [9.401, 7.14, 5.986], [5.075, 1.674, 8.309], [9.435, 8.604, 18.194], [9.439, 9.187, 23.244], [7.623, 9.14, 19.821], [0.766, 9.149, 19.746], [5.939, 7.723, 21.851], [9.411, 4.919, 19.642], [2.439, -0.054, 21.664], [2.44, 2.471, 21.853], [7.689, -0.02, 23.62], [7.606, 7.726, 18.384], [0.602, 3.789, 19.902], [9.039, 6.189, 14.231], [7.688, 6.604, 22.141], [4.187, 5.231, 23.612], [4.51, 6.432, 16.351], [4.188, 2.3, 18.377], [2.439, 9.188, 23.246], [4.19, 8.039, 23.672], [9.437, -0.06, 21.661], [5.926, -0.3, 19.573], [7.541, 1.107, 20.038], [5.75, 3.486, 17.942], [7.388, 9.324, 15.479], [7.736, 3.827, 19.668], [9.306, 5.179, 15.936], [4.189, -0.019, 23.616], [2.439, 7.721, 21.854], [8.281, 8.268, 12.526], [5.94, 5.197, 21.659], [2.417, 4.768, 19.574], [4.189, 1.356, 22.145], [9.439, 2.466, 21.856], [5.939, 3.94, 23.241], [7.686, 2.79, 23.671], [4.187, 6.607, 22.143], [0.429, 2.444, 18.292], [7.688, 8.039, 23.668], [4.195, 7.289, 18.206], [4.175, 1.052, 19.974], [0.69, 2.788, 23.671], [4.158, 3.673, 19.912], [5.94, 9.189, 23.244], [9.44, 7.718, 21.853], [0.686, 5.229, 23.621], [9.429, -0.24, 19.521], [6.11, 6.197, 18.182], [9.442, 5.19, 21.66], [2.597, -0.468, 19.592], [2.433, 5.195, 21.662], [4.19, 2.79, 23.67], [0.486, 6.386, 19.876], [0.85, 7.648, 18.299], [0.688, 6.601, 22.146], [8.076, 6.702, 16.692], [5.912, 4.747, 19.578], [2.43, 6.12, 18.144], [0.69, 8.037, 23.672], [7.688, 5.232, 23.612], [0.772, 1.126, 19.858], [2.438, 3.939, 23.244], [7.688, 1.353, 22.146], [7.942, 6.426, 19.928], [4.232, 6.201, 19.958], [0.689, 1.352, 22.145], [5.939, 2.473, 21.85], [2.628, 8.565, 18.151], [4.324, 8.973, 19.851], [9.77, 4.15, 17.741], [5.942, -0.053, 21.664], [9.439, 3.938, 23.244], [0.687, -0.022, 23.616], [0.854, 1.584, 16.426], [9.262, 1.278, 18.18], [5.889, 8.761, 17.728], [9.871, 8.609, 14.506], [1.097, 2.236, 14.502], [5.939, 10.047, 16.055], [7.455, 2.233, 18.441], [4.356, 7.024, 14.463], [2.642, 0.591, 15.034], [8.163, 7.742, 14.273], [0.811, 7.949, 15.101], [2.848, 0.594, 17.736], [2.403, 3.239, 18.117], [2.165, 8.358, 11.721], [5.88, 0.874, 17.858], [4.149, 0.352, 13.056], [6.376, 5.852, 16.174], [1.556, 6.405, 14.233], [6.434, 6.886, 14.679], [2.454, 8.744, 13.706], [10.738, 6.824, 16.486]]}, "run_times": ["melt and quench of 2 cells with the learned potential PET-MAD, 64 runs (164 atoms): 3,174 to 5,339 s each on 4 vCPUs (AMD EPYC, Intel Xeon).", "r²SCAN relaxation, 128 runs (164 atoms): 105 to 850 s each on 16 vCPUs (AMD EPYC, Intel Xeon).", "HSE06 single point, 4 runs (164 atoms): 424 to 1,184 s each on 16 vCPUs (AMD EPYC, Intel Xeon)."]}